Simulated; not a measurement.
{"material": "amorphous SiO₂/largely crystalline HfO₂ with an oxide layer of 50% Lu and 50% Yb", "family": "dipole layers between amorphous silica and largely crystalline hafnia", "design": {"dopant": "Lu", "codopant": "Yb", "share": 50}, "added_cations_1e14_per_cm2": {"Lu": 3.63, "Yb": 3.63}, "method": "Learned potentials made this structure. NEP89 quenched the two films, and PET-MAD relaxed them, and then, with every mass set to 25 u, melted the middle of the stack at 5000 K, held it at 3200 K for 4.5 ps, cooled it to 1400 K in 9 ps and then to 100 K, and relaxed it. r²SCAN in VASP at 420 eV (PAW, Γ point, dipole correction) then relaxed it for up to 12 steps, towards 0.12 eV/Å. Atoms tagged 0 stayed where the potentials put them, and those tagged 2 moved as one body. A threshold shift is the vacuum step of a blank, which is the same stack with a layer of HfO₂, less this stack's. The learned potential is poor for open 4f shells, so it melted Lu in place of Yb, and only the DFT relaxation tells the two apart. There Yb is trivalent, with its 4f electrons held in the core, so their levels are left out of the gap. Our DFT code has no PAW file of Eu, Gd or Yb with 4f in the core, so VASP calculated these cells. The undoped ones are our DFT code's.", "check_against_measurements": "This method missed its check: for six elements, differences between mean shifts were 0.32 V off, where 0.25 was allowed and predicting no change gives 0.44. That supports a large change's direction, and not its size. The other quantities are unchecked. No measured shift was compared for Lu. No measured shift was compared for Yb.", "limits": "There is no silicon channel, gate metal or fixed charge, and the layer was put at the interface by hand. The potentials have no explicit long-range electrostatics. PET-MAD's energies favour large dipoles more than r²SCAN's do, so it probably exaggerates differences between layers. The slab's free faces can set its gap. The melt's height is fixed by an assumed volume for each oxide, which the added thickness mostly repeats.", "note": "This is one small glass. Its step scatters from glass to glass by 0.6 to 1.2 V, depending on the layer, so only the mean of many is a prediction. A state's shares are of its weight inside VASP's PAW spheres, and another division would give other shares.", "zero_of_the_shifts": "The blank only adds HfO₂ to HfO₂, which should shift nothing, yet its vacuum step lies 0.26 ± 0.05 V from that of the stack with no layer, for an unknown cause. So the zero of these shifts is unsure by about that much, and those from the blank were mostly more negative than the measured ones.", "threshold_shift_of_all_cells_V": {"mean": -0.288, "standard_error": 0.083, "cells": 128, "mean_from_the_stack_with_no_layer": -0.023}, "r2SCAN": {"vacuum_step_hafnia_less_silica_eV": 0.69, "slab_gap_eV": 3.253, "highest_filled_state_shares": {"O": 0.95, "Si": 0.0, "Hf": 0.05, "Lu": 0.0, "Yb": 0.0}, "lowest_empty_state_shares": {"O": 0.44, "Si": 0.51, "Hf": 0.0, "Lu": 0.0, "Yb": 0.05}, "threshold_shift_V": -1.957, "largest_force_left_eV_per_angstrom": 0.287, "dopants": {"Lu": {"effective_coordination_number": 5.59, "oxygen_bond_angstrom": 2.193, "share_of_its_oxygens_on_Si": 0.26, "share_of_its_oxygens_on_Hf": 0.63}, "Yb": {"effective_coordination_number": 4.12, "oxygen_bond_angstrom": 2.113, "share_of_its_oxygens_on_Si": 0.64, "share_of_its_oxygens_on_Hf": 0.07}}, "Si_O_Si_bridges": 42, "oxygens_on_one_Si": 12, "O_O_bonds": 0}, "structure_from_the_learned_potentials": {"cell_angstrom": [10.5, 10.5, 29.0], "elements": "O O Si O O O O O O Si Si O Si Si Si O O O Si O O O Si O O O Si Si O O Si O O O Si O Si O O Si O O O O O Si O Si O Si Si O O Si Si Si O O O O O Si O O O O Si Si O O O O Hf O O Hf Hf O O Hf O O O Hf O O O O O O O O O Hf O O O Hf Hf O O Hf O Hf O O Hf O Hf O Hf O O O Hf O Hf Hf O O O O O Hf Hf O Hf Hf Hf Hf O O O O O O Hf O O O O Hf O O O O O O O O Lu O Yb O O Lu O Yb Lu O Lu O Yb Yb", "tags": "01111011100000101111101111100001011011100010001001100011011011101101010121122121111122211211222211222111122221212111122222112112111111221122222211111111111111111111", "positions_angstrom": [[4.499, 5.243, 8.058], [3.282, 1.409, 11.003], [5.63, 6.324, 13.748], [1.985, 4.563, 16.518], [1.792, 10.004, 11.828], [5.368, 9.921, 7.888], [4.877, 6.764, 15.107], [8.922, 8.668, 12.441], [7.616, 7.638, 10.434], [0.792, 3.009, 8.708], [7.914, 2.068, 6.434], [8.447, 5.785, 8.567], [2.76, 0.124, 5.694], [0.438, 2.083, 5.923], [7.93, 6.085, 10.094], [2.792, 8.955, 5.28], [2.36, 5.643, 14.335], [9.178, 5.736, 11.165], [2.834, 5.281, 12.866], [5.836, 1.526, 12.485], [6.771, 5.194, 14.131], [0.823, 3.657, 5.539], [3.251, 10.28, 11.159], [5.839, 1.032, 9.862], [10.096, 6.664, 13.738], [7.93, 1.898, 10.944], [9.593, 2.777, 13.497], [3.788, 9.513, 8.081], [1.086, 4.467, 7.989], [6.609, 2.054, 5.429], [2.963, 7.455, 6.111], [3.733, 6.166, 10.235], [4.731, 3.863, 5.804], [4.414, 5.754, 12.762], [4.866, 5.17, 9.692], [4.02, 1.155, 5.275], [3.237, 2.983, 10.846], [0.384, 9.96, 17.984], [4.364, 9.892, 12.276], [8.201, 5.135, 7.11], [9.337, 1.757, 5.681], [6.716, 5.608, 6.541], [0.059, 2.215, 14.624], [8.079, 3.522, 7.138], [2.84, 0.066, 7.313], [6.01, 0.874, 8.303], [4.555, 3.65, 10.21], [5.057, 2.26, 5.961], [9.622, 5.495, 6.34], [9.499, 1.693, 10.665], [6.658, 0.951, 11.25], [3.342, 8.028, 7.588], [1.396, 0.926, 5.233], [5.08, 5.308, 6.529], [10.243, 5.704, 12.468], [7.428, 4.008, 15.075], [7.493, 1.018, 7.624], [2.815, 3.752, 12.227], [9.182, 7.329, 19.498], [1.676, 6.366, 6.128], [2.02, 3.22, 9.757], [4.89, 0.525, 13.417], [9.992, 2.915, 9.661], [4.261, 6.503, 5.73], [3.446, 9.606, 9.686], [6.448, 5.375, 10.104], [0.707, 5.04, 6.477], [7.418, 8.394, 11.881], [0.707, 1.94, 7.505], [0.68, 7.69, 9.712], [5.08, 1.998, 7.574], [8.05, 2.82, 14.01], [9.039, 4.621, 22.228], [5.532, 10.114, 20.146], [7.441, 2.271, 17.963], [3.787, 2.034, 23.333], [7.287, 2.035, 23.335], [2.034, 2.038, 19.371], [5.536, 5.983, 23.708], [3.305, 6.146, 16.249], [2.015, 10.106, 20.073], [5.474, 7.347, 20.024], [4.218, 5.03, 17.808], [2.152, 8.807, 18.165], [0.283, 8.757, 21.952], [9.04, 3.179, 23.757], [3.787, 8.757, 21.949], [2.097, 4.946, 20.092], [0.574, 9.886, 14.609], [3.791, 6.035, 21.749], [5.45, 4.797, 20.044], [10.11, 4.226, 13.057], [7.282, 8.756, 21.95], [9.032, 9.869, 22.235], [7.285, 6.037, 21.749], [9.033, 0.735, 23.707], [1.874, 7.411, 19.512], [0.314, 6.093, 19.679], [5.535, 9.873, 22.238], [7.292, 3.506, 21.941], [2.036, 3.176, 23.751], [0.274, 0.901, 19.599], [5.601, 2.147, 19.785], [5.662, 3.574, 18.258], [9.051, 4.837, 20.136], [0.288, 6.037, 21.748], [5.54, 4.623, 22.226], [5.536, 0.738, 23.714], [0.284, 7.28, 23.338], [8.982, 10.14, 19.961], [3.786, 7.281, 23.338], [6.867, 10.251, 17.978], [9.031, 8.425, 23.762], [4.084, 2.286, 17.828], [9.016, 3.655, 18.388], [3.796, 10.047, 18.15], [7.335, 6.315, 19.61], [0.286, 2.034, 23.332], [2.035, 5.981, 23.704], [3.79, 3.505, 21.939], [2.035, 0.734, 23.705], [0.283, 0.786, 21.748], [1.787, 7.416, 16.614], [7.34, 0.998, 19.633], [7.282, 7.281, 23.339], [2.0, 1.38, 16.09], [2.157, 2.794, 17.385], [2.035, 9.868, 22.233], [5.464, 8.775, 18.595], [3.815, 6.078, 19.595], [3.929, 7.519, 17.943], [10.416, 5.109, 17.997], [9.099, 2.173, 19.863], [6.298, 3.236, 15.957], [3.793, 0.786, 21.75], [2.035, 8.424, 23.76], [3.818, 1.023, 19.58], [0.046, 2.265, 17.793], [7.283, 0.787, 21.751], [0.288, 3.506, 21.937], [5.532, 8.428, 23.767], [2.039, 4.62, 22.226], [9.036, 5.983, 23.706], [5.538, 3.181, 23.753], [8.766, 4.413, 15.932], [10.097, 1.82, 12.214], [9.912, 0.309, 10.035], [7.315, 4.85, 18.243], [5.774, 10.474, 14.632], [7.027, 7.635, 18.062], [10.469, 0.749, 16.222], [6.946, 9.885, 11.501], [1.639, 0.946, 13.727], [8.582, 10.265, 15.909], [1.375, 5.818, 11.899], [8.794, 8.818, 17.933], [3.61, 1.326, 13.882], [0.047, 9.116, 10.992], [0.06, 5.778, 15.906], [9.512, 7.561, 16.366], [6.817, 0.959, 16.127], [6.496, 7.503, 12.912], [1.748, 6.047, 9.731], [9.439, 8.649, 14.583]]}, "structure_after_r2SCAN": {"cell_angstrom": [10.5, 10.5, 29.0], "elements": "O O Si O O O O O O Si Si O Si Si Si O O O Si O O O Si O O O Si Si O O Si O O O Si O Si O O Si O O O O O Si O Si O Si Si O O Si Si Si O O O O O Si O O O O Si Si O O O O Hf O O Hf Hf O O Hf O O O Hf O O O O O O O O O Hf O O O Hf Hf O O Hf O Hf O O Hf O Hf O Hf O O O Hf O Hf Hf O O O O O Hf Hf O Hf Hf Hf Hf O O O O O O Hf O O O O Hf O O O O O O O O Lu O Yb O O Lu O Yb Lu O Lu O Yb Yb", "tags": "01111011100000101111101111100001011011100010001001100011011011101101010121122121111122211211222211222111122221212111122222112112111111221122222211111111111111111111", "positions_angstrom": [[4.499, 5.243, 8.058], [3.302, 1.338, 10.911], [5.608, 6.204, 13.659], [1.927, 4.318, 16.279], [1.772, 9.962, 11.75], [5.368, 9.921, 7.888], [4.828, 6.594, 15.013], [8.889, 8.564, 12.34], [7.547, 7.561, 10.38], [0.792, 3.009, 8.708], [7.914, 2.068, 6.434], [8.447, 5.785, 8.567], [2.76, 0.124, 5.694], [0.438, 2.083, 5.923], [7.917, 6.02, 10.083], [2.792, 8.955, 5.28], [2.296, 5.562, 14.177], [9.174, 5.655, 11.104], [2.83, 5.194, 12.738], [5.836, 1.427, 12.468], [6.724, 5.047, 13.982], [0.823, 3.657, 5.539], [3.236, 10.225, 11.113], [5.814, 1.019, 9.853], [10.114, 6.519, 13.604], [7.934, 1.813, 10.865], [9.598, 2.666, 13.347], [3.788, 9.513, 8.081], [1.086, 4.467, 7.989], [6.609, 2.054, 5.429], [2.963, 7.455, 6.111], [3.806, 6.188, 10.228], [4.731, 3.863, 5.804], [4.411, 5.644, 12.652], [4.886, 5.132, 9.693], [4.02, 1.155, 5.275], [3.239, 2.909, 10.796], [0.306, 9.673, 17.74], [4.365, 9.776, 12.175], [8.201, 5.135, 7.11], [9.337, 1.757, 5.681], [6.716, 5.608, 6.541], [-0.042, 2.054, 14.525], [8.079, 3.522, 7.138], [2.84, 0.066, 7.313], [6.01, 0.874, 8.303], [4.537, 3.615, 10.168], [5.057, 2.26, 5.961], [9.622, 5.495, 6.34], [9.496, 1.618, 10.56], [6.659, 0.891, 11.22], [3.342, 8.028, 7.588], [1.396, 0.926, 5.233], [5.08, 5.308, 6.529], [10.29, 5.572, 12.34], [7.378, 3.798, 14.846], [7.493, 1.018, 7.624], [2.806, 3.646, 12.176], [9.107, 6.992, 19.228], [1.676, 6.366, 6.128], [2.031, 3.165, 9.713], [4.87, 0.387, 13.335], [9.974, 2.9, 9.625], [4.261, 6.503, 5.73], [3.428, 9.54, 9.656], [6.469, 5.258, 10.084], [0.707, 5.04, 6.477], [7.368, 8.319, 11.822], [0.707, 1.94, 7.505], [0.714, 7.693, 9.652], [5.08, 1.998, 7.574], [8.024, 2.747, 13.68], [8.954, 4.241, 21.924], [5.439, 9.764, 19.864], [7.354, 1.976, 17.725], [3.702, 1.654, 23.03], [7.202, 1.655, 23.032], [1.957, 1.688, 19.148], [5.451, 5.603, 23.405], [3.223, 5.918, 16.068], [1.927, 9.744, 19.79], [5.394, 6.999, 19.739], [4.161, 4.741, 17.551], [2.063, 8.513, 17.97], [0.198, 8.377, 21.648], [8.955, 2.799, 23.454], [3.702, 8.377, 21.645], [2.015, 4.583, 19.776], [0.508, 9.736, 14.394], [3.706, 5.655, 21.446], [5.348, 4.443, 19.772], [10.222, 4.078, 12.897], [7.196, 8.376, 21.647], [8.946, 9.489, 21.931], [7.2, 5.657, 21.446], [8.947, 0.355, 23.404], [1.791, 7.068, 19.276], [0.239, 5.769, 19.409], [5.45, 9.493, 21.934], [7.206, 3.126, 21.638], [1.951, 2.796, 23.448], [0.195, 0.593, 19.35], [5.531, 1.798, 19.515], [5.575, 3.272, 18.026], [8.976, 4.496, 19.85], [0.202, 5.657, 21.445], [5.454, 4.243, 21.923], [5.451, 0.358, 23.411], [0.199, 6.9, 23.034], [8.897, 9.802, 19.681], [3.7, 6.901, 23.034], [6.79, 9.936, 17.738], [8.946, 8.045, 23.459], [3.982, 2.02, 17.616], [8.931, 3.349, 18.13], [3.713, 9.734, 17.877], [7.26, 5.996, 19.338], [0.2, 1.654, 23.028], [1.95, 5.601, 23.401], [3.704, 3.125, 21.636], [1.95, 0.354, 23.401], [0.198, 0.406, 21.445], [1.662, 7.138, 16.43], [7.264, 0.673, 19.376], [7.197, 6.901, 23.035], [1.927, 1.181, 15.904], [2.072, 2.579, 17.216], [1.95, 9.488, 21.929], [5.377, 8.44, 18.332], [3.723, 5.748, 19.336], [3.811, 7.217, 17.73], [10.343, 4.785, 17.736], [9.012, 1.833, 19.593], [6.271, 2.954, 15.685], [3.708, 0.406, 21.447], [1.95, 8.044, 23.457], [3.754, 0.697, 19.303], [-0.01, 2.0, 17.585], [7.198, 0.407, 21.448], [0.202, 3.126, 21.634], [5.447, 8.048, 23.463], [1.954, 4.24, 21.923], [8.95, 5.603, 23.403], [5.453, 2.801, 23.449], [8.713, 4.185, 15.709], [10.126, 1.687, 12.09], [9.918, 0.248, 9.897], [7.225, 4.54, 17.991], [5.726, 10.233, 14.506], [6.961, 7.335, 17.819], [10.418, 0.507, 16.045], [6.94, 9.818, 11.424], [1.608, 0.846, 13.656], [8.546, 10.052, 15.731], [1.402, 5.731, 11.739], [8.706, 8.525, 17.751], [3.591, 1.202, 13.762], [0.014, 9.085, 10.952], [0.016, 5.549, 15.725], [9.451, 7.305, 16.199], [6.786, 0.688, 15.976], [6.471, 7.413, 12.857], [1.85, 6.102, 9.611], [9.406, 8.448, 14.452]]}, "run_times": ["melt and quench of 2 cells with the learned potential PET-MAD, 64 runs (164 atoms): 2,031 to 5,452 s each on 4 vCPUs (AMD EPYC, Intel Xeon).", "r²SCAN relaxation in VASP, 128 runs (164 atoms): 2,058 to 8,592 s each on 16 vCPUs (AMD EPYC, Intel Xeon).", "HSE06 single point in VASP, 4 runs (164 atoms): 1,301 to 2,022 s each on 16 vCPUs (AMD EPYC, Intel Xeon)."]}